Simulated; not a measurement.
{"formula": "K2YBiTe4", "space_group": "P2/m", "property": "Bader charges", "method": {"name": "r²SCAN+rVV10, with Bader's analysis of the density", "program": "our DFT code", "known_error": "In our tests on over 100 crystals, our DFT code's and VASP's mean charges of an element differed by 0.01 e in the median, and by about 0.3 e at most, in perchlorates, where our DFT code's match a calculation with all the electrons."}, "notes": ["Sites are numbered by element in the order of the structure's list, and are given only where an element's atoms differ by 0.05 e or more.", "A Bader charge is not an oxidation state: in a salt it's usually smaller, and in an alloy it also counts how the atoms share the space.", "Our own script averages the atoms' charges, and gives any maximum of the density on a bond between two like atoms of a non-metal or metalloid to those atoms.", "The values leave out spin–orbit coupling.", "The remaining notes are on the crystal's structure and ground state.", "Without spin–orbit coupling, the gap in r²SCAN+rVV10 of a compound of Pb, Bi or Po can be far wider than the real one, as it is in PbTe and Bi₂Te₃.", "With spin–orbit coupling a gap in r²SCAN+rVV10 is usually too narrow, so it needn't be nearer the real one than the gap without."], "values": {"mean_charges_e": {"K": 0.79, "Y": 1.89, "Bi": 0.91, "Te": -1.1}, "charges_of_unlike_sites_e": {"Te1": -1.18, "Te2": -1.01}, "mean_basin_volumes_Å3": {"K": 22.5, "Y": 16.7, "Bi": 26.3, "Te": 49.4}}, "structure": {"cell": {"a": 7.836, "b": 4.496, "c": 8.513, "beta": 107.65}, "sites": [["K", "1a", 0, 0, 0], ["K", "1e", 0.5, 0.5, 0], ["Y", "1f", 0, 0.5, 0.5], ["Bi", "1g", 0.5, 0, 0.5], ["Te", "2m", 0.2335, 0, 0.7118], ["Te", "2n", 0.2576, 0.5, 0.286]], "relaxed_in": "r²SCAN+rVV10", "starting_structure": "a calculated one from the Alexandria database"}, "ground_state": {"method": "r²SCAN+rVV10", "program": "our DFT code", "energy_above_hull_meV_per_atom": 4, "magnetic_order": "none"}, "run_times": {"this_property": ["Our DFT code, r²SCAN+rVV10 single point with Bader charges (8 atoms, 140 k-points): 37 s on 4 vCPUs (Intel Xeon)."]}}